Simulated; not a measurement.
{"formula": "SrPtF6", "space_group": "R-3", "property": "elastic stiffness", "method": {"name": "r²SCAN, from the stresses under strains of about 1% with the atoms relaxed, at 0 K", "program": "dft", "known_error": "In our tests of r²SCAN on semiconductors and insulators without moments, the bulk modulus was typically 6% from the measured one (167 crystals), and the shear modulus 4%, mostly too high (57)."}, "notes": ["The constants are the independent ones, in Voigt's notation, with x along a and y in the plane of a and b.", "The first three moduli are a polycrystal's, as Hill's means of Reuss's and Voigt's bounds, and they give the sound speeds and the Debye temperature. The hydrostatic bulk modulus is a single crystal's, in the limit of zero pressure. The minimum conductivity is Cahill's estimate of what vibrations alone would carry in the same solid fully disordered, at high temperature, and isn't the crystal's.", "An elastically stable crystal can still have unstable vibrations.", "The values leave out spin–orbit coupling.", "The remaining notes are on the crystal's structure and ground state.", "In our tests on compounds of Rh, Ir, Pd, Pt or Au with oxygen or a halogen, the gap in r²SCAN was typically 30 to 50% narrower than HSE06's, which may itself be too wide.", "With spin–orbit coupling a gap in r²SCAN is usually too narrow, so it needn't be nearer the real one than the gap without."], "caution": "Some of these results are doubtful; see the notes after them.", "values": {"bulk_modulus_GPa": 17.0, "shear_modulus_GPa": 7.6, "young_modulus_GPa": 19.9, "poisson_ratio": 0.31, "elastically_stable": true, "elastic_constants_GPa": {"C11": 24.6, "C12": 7.9, "C13": 14.6, "C33": 38.2, "C44": 19.7, "C14": -6.8, "C15": 9.5}, "density_g_per_cm3": 5.24, "hydrostatic_bulk_modulus_GPa": 16.1, "bulk_modulus_bounds_GPa": [16.1, 18.0], "shear_modulus_bounds_GPa": [2.3, 12.9], "universal_anisotropy_index": 23, "bulk_over_shear_modulus": 2.24, "young_moduli_along_x_y_z_GPa": [5.0, 5.0, 25.1], "linear_compressibilities_along_x_y_z_per_TPa": [29.0, 29.0, 4.05], "longitudinal_sound_speed_km_per_s": 2.28, "transverse_sound_speed_km_per_s": 1.21, "mean_sound_speed_km_per_s": 1.35, "debye_temperature_K": 160, "minimum_lattice_thermal_conductivity_W_per_m_K": 0.42}, "structure": {"cell": {"a": 5.315, "c": 15.408}, "sites": [["Sr", "3a", 0, 0, 0], ["Pt", "3b", 0, 0, 0.5], ["F", "18f", 0.0262, 0.306, 0.4251]], "relaxed_in": "r²SCAN", "starting_structure": "a calculated one, made by putting other elements into a structure from the Materials Project or the Crystallography Open Database and relaxing it with the learned potential PET-OMat"}, "ground_state": {"method": "r²SCAN", "program": "dft", "energy_above_hull_meV_per_atom": 36, "magnetic_order": "none"}, "notes_on_the_results": {"notes": ["The crystal is so anisotropic that its polycrystal's shear modulus, and what follows from that, is only a rough guide.", "Its softest strain costs so little that a small error could make it unstable, so the shear modulus, and all that follows from that, is rough.", "The remaining notes are on the crystal's structure and ground state.", "The crystal lies 36 meV per atom above another structure of this formula, one from our own calculations in space group R-3 too but with its atoms arranged differently."]}, "run_times": {"this_property": ["r²SCAN relaxation in a fixed cell for the elastic constants, 4 runs (8 atoms, 196 k-points, 4 steps): 6 to 20 s each on 16 vCPUs, summing to 46 s.", "r²SCAN relaxation in a fixed cell for the elastic constants (8 atoms, 196 k-points, 1 step): 15 s on 4 vCPUs (Intel Xeon).", "Together these used 13 vCPU-minutes."]}}